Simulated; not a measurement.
{"formula": "MnB2", "space_group": "P6/mmm", "property": "sound speeds, the Debye temperature, and rough estimates of the thermal conductivity", "method": {"name": "Christoffel's equation for sound, starting from the crystal as relaxed in r²SCAN", "program": "dft", "run_in": "r²SCAN", "by_quantity": ["Debye temperature, longitudinal speed of sound, transverse speed of sound: r²SCAN, from the elastic constants"], "in_general": "The elastic constants, from strained cells in the ground state's own method, give the speeds and the Debye temperature. Cahill's model gives the conductivity of a glass, and Slack's formula a rough one for the crystal, with no scattering calculated and the anharmonicity guessed from Poisson's ratio. In our test on 51 measured crystals, with r²SCAN's elastic constants, Slack's was typically off by a factor of 2.6, either way. The ground state's own program gives the stresses. Our own scripts fit the elastic constants to them, and apply the published formulas."}, "values": {"longitudinal_sound_speed_of_a_polycrystal_in_km/s": 8.81, "shear_sound_speed_of_a_polycrystal_in_km/s": 5.55, "Debye_mean_of_the_sound_speeds_in_km/s": 6.02, "highest_sound_speed_in_any_direction_in_km/s": 10.14, "lowest_sound_speed_in_any_direction_in_km/s": 4.82, "acoustic_impedance_of_a_polycrystal_in_MRayl": 47.4, "Debye_temperature_from_the_elastic_constants_in_K": 901, "least_lattice_thermal_conductivity_at_300_K_by_Cahill's_model_in_W/(m_K)": 1.81, "lattice_thermal_conductivity_at_300_K_by_Slack's_formula_in_W/(m_K)": null}, "structure": {"cell": {"a": 3.005, "c": 3.021}, "sites": [["Mn", "1a", 0, 0, 0], ["B", "2d", "1/3", "2/3", 0.5]], "relaxed_in": "r²SCAN", "starting_structure": "a measured one from the Crystallography Open Database"}, "notes_on_the_results": {"notes": ["Sound, from the elastic constants by the DFT code's r²SCAN: in a polycrystal 8.81 km/s lengthwise and 5.55 in shear, from a bulk modulus of 196 GPa, a shear modulus of 166 GPa and a density of 5.38 g/cm³. Its acoustic impedance is 47.4 MRayl.", "The three waves' speeds in km/s are 10.14, 6.39 and 4.82 along a; 7.46, 4.82 and 4.82 along c. Over all directions they range from 4.82 to 10.14.", "Debye temperature: 901 K, from a mean speed of 6.02 km/s, which is over the single crystal's directions and weights the slowest waves most.", "Cahill's model gives 1.81 W/(m K) at 300 K for the conductivity that its lattice would have as a glass, which is roughly the least that it could have.", "In r²SCAN it is a metal, whose electrons carry and scatter heat, so Slack's estimate is left out."]}, "run_times": {"this_calculation": ["r²SCAN relaxation in a fixed cell for the elastic constants, 5 runs (6 atoms, 5,324 k-points, spin-polarised): from 11 s (1 step) to 3.7 min (3 steps) on 16 vCPUs, summing to 5.4 min."]}}